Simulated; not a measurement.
{"formula": "SrPt2AlSi", "space_group": "I-4m2", "property": "electric field gradients and quadrupole couplings", "method": {"name": "r²SCAN", "program": "dft", "known_error": "These runs use's own PAW data, which differ from the ground state's."}, "notes": ["The gradients are for atoms at rest. Vzz is the tensor's principal value of largest size. A coupling is the size of eQVzz/h, for the isotope's tabulated quadrupole moment Q (Stone, IAEA, INDC(NDS)-0833, 2021).", "Spin–orbit coupling is left out, which can move the gradients at and beside Pt. In our tests it moved some heavy elements' by next to nothing, and Bi's in Bi₂Se₃ by over half.", "We haven't compared a gradient at Pt with measurement, so the known error doesn't cover it."], "caution": "Some of these results are doubtful; see the notes after them.", "values": {"sites": {"Sr": {"Vzz_1e21_V_per_m2": 5.2, "asymmetry": 0.0, "isotope": "87Sr", "quadrupole_coupling_size_MHz": 38.3, "highest_NQR_line_MHz": 6.39}, "Pt": {"Vzz_1e21_V_per_m2": 10.3, "asymmetry": 0.24, "Vzz_axis": "at right angles to c"}, "Al": {"Vzz_1e21_V_per_m2": -0.51, "asymmetry": 0.0, "isotope": "27Al", "quadrupole_coupling_size_MHz": 1.82, "highest_NQR_line_MHz": 0.546}, "Si": {"Vzz_1e21_V_per_m2": -1.55, "asymmetry": 0.0}}}, "structure": {"cell": {"a": 4.234, "c": 10.773}, "sites": [["Sr", "2a", 0, 0, 0], ["Pt", "4e", 0, 0, 0.3684], ["Al", "2c", 0, 0.5, 0.25], ["Si", "2d", 0, 0.5, 0.75]], "relaxed_in": "r²SCAN", "starting_structure": "a calculated one from the Alexandria database"}, "ground_state": {"method": "r²SCAN", "program": "dft", "energy_above_hull_meV_per_atom": 111, "magnetic_order": "none"}, "notes_on_the_results": {"notes": ["By Löwdin's projections in the DFT code, Pt's d orbitals hold 9.03 electrons, and dxy + dx²−y² − (dxz + dyz)/2 − dz² is −0.02, with z along the axis of Vzz. These counts move charge from anions to cations, so they compare only between sites with like neighbours, and to about 0.03 electron. A positive imbalance makes Vzz more positive, but uneven p orbitals, which aren't counted, often outweigh it.", "The gradient at Pt is what is left of large parts that cancel.", "At Sr, Al and Si, a coarser mesh of k-points may change the gradient by up to a quarter, or by 0.04 × 10²¹ V/m² where it is small."]}, "run_times": {"this_property": ["r²SCAN single point with electric field gradients (5 atoms, 4,000 k-points): 92 s on 4 vCPUs (Intel Xeon).", "r²SCAN single point with electric field gradients on a coarser k-mesh as a check (5 atoms, 1,944 k-points): 17 s on 4 vCPUs (Intel Xeon).", "r²SCAN single point (5 atoms, 864 k-points): 21 s on 4 vCPUs (Intel Xeon).", "Together these used 8.7 vCPU-minutes."]}}